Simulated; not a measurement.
{"formula": "Mn(PF6)2", "space_group": "P-1", "property": "effective masses", "method": {"name": "r²SCAN+U+rVV10 without spin–orbit coupling or phonons, as the bare bands' conductivity masses, averaged over each edge's carriers at 300 K", "program": "The DFT code and BoltzTraP2 26.3.1"}, "notes": ["A carrier's mass is the harmonic mean over directions.", "The distance to the next band is the least at one k-point, among the states within 0.1 eV of the edge.", "The moments are held in their order, which a real crystal may have lost at 300 K. Another order, even of nearly the same energy, can halve or double a heavy mass.", "Values are capped at 50 mₑ. A heavier mass is only rough, and the interpolation's noise can make it far too light.", "These masses can depend strongly on the U, and with the same U two codes differed by a quarter in one of our tests. Real carriers in such a crystal may hop as small polarons, which are left out.", "The remaining notes are on the crystal's structure and ground state.", "In our tests on five chlorides and bromides, the gap in r²SCAN with a U was up to 1.5 eV too narrow. We have tested no fluoride, whose gap may be several eV too narrow.", "r²SCAN+U+rVV10 can choose the wrong magnetic order, or give one to a crystal that really has none."], "caution": "Some of these results are doubtful; see the notes after them.", "structure": {"cell": {"a": 4.787, "b": 5.199, "c": 8.165, "alpha": 74.35, "beta": 90.19, "gamma": 62.11}, "sites": [["Mn", "1a", 0, 0, 0], ["P", "2i", 0.2504, 0.5103, 0.7375], ["F", "2i", -0.0039, 0.7179, 0.574], ["F", "2i", 0.0045, 0.712, 0.8562], ["F", "2i", 0.0791, 0.2895, 0.788], ["F", "2i", 0.4157, 0.7145, 0.7163], ["F", "2i", 0.5057, 0.714, 0.3522], ["F", "2i", 0.5039, 0.7171, 0.0714]], "relaxed_in": "r²SCAN+U+rVV10 (U = 1.7 eV on Mn)", "starting_structure": "a guess, made by putting other elements into another crystal's structure, and relaxing or resizing it with learned potentials"}, "values": {"electron_mass_mₑ": 24, "electron_masses_by_direction_mₑ": {"along a": 8.0, "across that direction": "over 50"}, "electron_mass_within_layers_mₑ": 16, "electron_density_of_states_mass_mₑ": 17, "effective_density_of_conduction_states_at_300_K_per_cm3": 1.8e+21, "distance_to_the_next_conduction_band_of_its_spin_eV": 0.01, "hole_mass_mₑ": "over 50", "hole_masses_by_direction_mₑ": {"at 10° from a": "over 50", "at 16° from c": "over 50", "at 18° from the normal to the ac plane": "over 50"}, "hole_mass_within_layers_mₑ": "over 50", "hole_density_of_states_mass_mₑ": 35, "effective_density_of_valence_states_at_300_K_per_cm3": 5.2e+21, "distance_to_the_next_valence_band_of_its_spin_eV": 0.03}, "ground_state": {"method": "r²SCAN+U+rVV10", "program": "dft", "energy_above_hull_meV_per_atom": 0, "magnetic_order": "antiferromagnetic"}, "notes_on_the_results": {"notes": ["Electrons: 7.98 mₑ along a and over 690 across that direction, with a harmonic mean of 23.6. Within the layers the mass runs from 7.98 mₑ along a to over 690 at 18° from the normal to the ac plane, with a harmonic mean of 15.8, or 13.8 with the heavier counted as 50. Their density-of-states mass, with all bands and valleys, is 17.2 mₑ. At the edge's own wavevector, the next band of its spin lies 0.08 eV higher. Among the states within 0.1 eV of the edge, that vertical distance falls to about 0.01 eV.", "Holes: 280 mₑ at 10° from a, 510 at 16° from c and 1000 at 18° from the normal to the ac plane, with a harmonic mean of 460. Within the layers the mass runs from 280 mₑ at 9° from a to 790 at 20° from the normal to the ac plane, with a harmonic mean of 420. Their density-of-states mass, with all bands and valleys, is 35.2 mₑ. At the edge's own wavevector, the next band of its spin lies 0.05 eV lower. Among the states within 0.1 eV of the edge, that vertical distance falls to about 0.03 eV.", "The magnetic cell is twice as large as the crystal's primitive cell. That folds the bands, so the next band can be the same one, brought from another wavevector.", "A check of the slopes at some points suggests that the interpolation makes the electrons about 11% too heavy."], "on_the_method": {"known_error": "We have no test on magnets or on bands as narrow as its electrons' and holes', whose masses depend strongly on the functional and the U, and whose real carriers often hop as small polarons."}}, "run_times": {"this_property": ["r²SCAN+U+rVV10 single point with band energies, 4 runs (30 atoms, 128 k-points, spin-polarised): from 44 s (bands at 82 k-points) to 2.1 min (bands at 320 k-points) on 16 vCPUs (AMD EPYC), summing to 5.4 min.", "BoltzTraP2, band interpolation and Boltzmann transport (30 atoms, 12 bands, 153 irreducible k-points): 7 s on 4 vCPUs (AMD EPYC).", "Together these used 87 vCPU-minutes."]}}